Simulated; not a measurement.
{"formula": "Ag2SnTe2", "space_group": "C2/c", "property": "orbital make-up of the electronic states", "method": {"name": "r²SCAN+rVV10, with Löwdin's projections of the states", "program": "our DFT code", "known_error": "In our tests on 61 crystals, our DFT code and VASP agreed within 0.05 eV on a centre and 1 point on a share nine times in ten, but another choice of orbitals often changes a share by 10 to 60% of itself, and typically moves a centre by 0.1 eV, or by 0.3 for an early metal's d and 0.7 for a metal's p."}, "notes": ["Our DFT code projects the states on free atoms' orbitals, made orthogonal by Löwdin's method, and our own script averages over energy, so counts and shares are approximate.", "A shell's centre is the mean energy of the middle 80% of its filled states, over all its element's atoms, and its marks are the means around their 10% and 90% points. Its count includes its share of the bonds, so a formally empty shell has one too.", "Energies are from the valence-band top, and states are counted down to −12 eV, or −17 for Sn 5s, Sn 5p, Te 5s and Te 5p. A shell may have gaps between its marks, so its centre is a mean and needn't be a level. Weight in a distant band can pull a mark far out, and the centre too.", "The shares of the highest filled and the lowest empty state are means over any states that are degenerate with them. Those within 0.3 eV can differ, since a flatter band nearby can outweigh that state.", "The rest of the states lies in shells that aren't named, such as most elements' outer s, or in no orbital, as between the atoms. Most metals' empty p shells aren't projected on, so their neighbours' counts and shares take in part of that weight.", "These states are calculated without spin–orbit coupling, which would split Sn 5p and Te 5p.", "The remaining notes are on the crystal's structure and ground state.", "r²SCAN+rVV10 puts Cu's and Ag's filled d levels too high, so such a compound's gap is typically 0.6 to 1.1 eV too narrow, and can close."], "structure": {"cell": {"a": 8.998, "b": 13.296, "c": 6.329, "beta": 131.1}, "sites": [["Ag", "8f", 0.1679, 0.037, 0.0572], ["Sn", "4e", 0, 0.3907, 0.25], ["Te", "4e", 0, 0.1448, 0.25], ["Te", "4e", 0, 0.6374, 0.25]], "relaxed_in": "r²SCAN+rVV10", "starting_structure": "a calculated one from the Alexandria database"}, "values": {"filled_shells": {"Ag 4d": {"electrons_per_atom": 9.8, "centre_eV": -4.85, "lower_mark_eV": -5.8, "upper_mark_eV": -3.5}, "Sn 5s": {"electrons_per_atom": 1.9, "centre_eV": -6.45, "lower_mark_eV": -9.0, "upper_mark_eV": -1.3}, "Sn 5p": {"electrons_per_atom": 2.0, "centre_eV": null, "lower_mark_eV": null, "upper_mark_eV": -1.5}, "Te 5s": {"electrons_per_atom": 1.8, "centre_eV": -11.43, "lower_mark_eV": -12.1, "upper_mark_eV": -6.9}, "Te 5p": {"electrons_per_atom": 4.5, "centre_eV": -2.79, "lower_mark_eV": -5.9, "upper_mark_eV": -0.9}}, "shares_within_0.3_eV_of_the_valence_band_top_percent": {"Te 5p": 65, "Sn 5s": 16, "Ag 4d": 8, "Sn 5p": 7, "Te 5s": 1, "the rest": 4}, "shares_within_0.3_eV_of_the_conduction_band_bottom_percent": {"Sn 5p": 58, "Te 5p": 19, "Te 5s": 9, "Ag 4d": 5, "Sn 5s": 1, "the rest": 8}, "shares_of_the_highest_filled_state_percent": {"Te 5p": 67, "Sn 5s": 24, "Ag 4d": 4, "Sn 5p": 1, "the rest": 4}, "shares_of_the_lowest_empty_state_percent": {"Sn 5p": 57, "Te 5p": 16, "Te 5s": 12, "Ag 4d": 5, "the rest": 10}}, "ground_state": {"method": "r²SCAN+rVV10", "program": "our DFT code", "energy_above_hull_meV_per_atom": 102, "magnetic_order": "none"}, "notes_on_the_results": {"notes": ["Part of Sn 5p lies far down, among the s bands, which pull its lower mark down to −9.6 eV, and can pull its centre too, which comes out at −3.81 eV, so neither is given as a value."]}, "run_times": {"this_property": ["Our DFT code, r²SCAN+rVV10 single point with density of states (10 atoms, 5×5×5 k-mesh, 10×10×10 k-mesh for the density of states): 48 s on 16 vCPUs (AMD EPYC)."]}}